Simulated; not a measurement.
{"formula": "YMgPd2", "space_group": "Fm-3m", "property": "Bader charges", "method": {"name": "r²SCAN, with Bader's analysis of the density", "program": "our DFT code", "known_error": "In our tests on over 100 crystals, our DFT code's and VASP's mean charges of an element differed by 0.01 e in the median, and by about 0.3 e at most, in perchlorates, where our DFT code's match a calculation with all the electrons."}, "notes": ["A Bader charge is not an oxidation state: in a salt it's usually smaller, and in an alloy it also counts how the atoms share the space.", "Our own script averages the atoms' charges, and gives any maximum of the density on a bond between two like atoms of a non-metal or metalloid to those atoms.", "Electrons between the atoms, as in an electride, count as an atom's unless the density has a maximum there."], "structure": {"cell": {"a": 6.717}, "sites": [["Y", "4a", 0, 0, 0], ["Mg", "4b", 0.5, 0.5, 0.5], ["Pd", "8c", 0.25, 0.25, 0.25]], "relaxed_in": "r²SCAN", "starting_structure": "a calculated one from the Alexandria database"}, "values": {"mean_charges_e": {"Y": 1.71, "Mg": 1.53, "Pd": -1.62}, "mean_basin_volumes_Å3": {"Y": 14.4, "Mg": 6.4, "Pd": 27.5}}, "ground_state": {"method": "r²SCAN", "program": "our DFT code", "energy_above_hull_meV_per_atom": 28, "magnetic_order": "none"}, "run_times": {"this_property": ["Our DFT code, r²SCAN single point with Bader charges (4 atoms, 14×14×14 k-mesh): 10 s on 4 vCPUs (AMD EPYC)."]}}